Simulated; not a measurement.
{"material": "amorphous SiO₂/largely crystalline HfO₂ with an oxide layer of 50% La and 50% Nb", "family": "dipole layers between amorphous silica and largely crystalline hafnia", "design": {"dopant": "La", "codopant": "Nb", "share": 50}, "added_cations_1e14_per_cm2": {"La": 3.63, "Nb": 3.63}, "method": "Learned potentials made this structure. NEP89 quenched the two films, and PET-MAD relaxed them, and then, with every mass set to 25 u, melted the middle of the stack at 5000 K, held it at 3200 K for 4.5 ps, cooled it to 1400 K in 9 ps and then to 100 K, and relaxed it. r²SCAN at 500 eV (PAW, Γ point, dipole correction) then relaxed it for up to 12 steps, towards 0.12 eV/Å. Atoms tagged 0 stayed where the potentials put them, and those tagged 2 moved as one body. The undoped stacks' and crystalline oxides' values were calculated beforehand in the DFT code, with the same PAW files. A threshold shift is the vacuum step of a blank, which is the same stack with a layer of HfO₂, less this stack's.", "check_against_measurements": "This method missed its check: for six elements, differences between mean shifts were 0.32 V off, where 0.25 was allowed and predicting no change gives 0.44. That supports a large change's direction, and not its size. The other quantities are unchecked. No measured shift was compared for Nb.", "limits": "There is no silicon channel, gate metal or fixed charge, and the layer was put at the interface by hand. The potentials have no explicit long-range electrostatics. PET-MAD's energies favour large dipoles more than r²SCAN's do, so it probably exaggerates differences between layers. The slab's free faces can set its gap. The melt's height is fixed by an assumed volume for each oxide, which the added thickness mostly repeats.", "note": "This is one small glass. Its step scatters from glass to glass by 0.6 to 1.2 V, depending on the layer, so only the mean of many is a prediction. A state's shares are as the DFT code divides it among the atoms, and another division would give other shares.", "zero_of_the_shifts": "The blank only adds HfO₂ to HfO₂, which should shift nothing, yet its vacuum step lies 0.26 ± 0.05 V from that of the stack with no layer, for an unknown cause. So the zero of these shifts is unsure by about that much, and those from the blank were mostly more negative than the measured ones.", "threshold_shift_of_all_cells_V": {"mean": -0.347, "standard_error": 0.067, "cells": 127, "mean_from_the_stack_with_no_layer": -0.077}, "r2SCAN": {"vacuum_step_hafnia_less_silica_eV": 0.685, "slab_gap_eV": 2.956, "highest_filled_state_shares": {"O": 0.95, "Si": 0.0, "Hf": 0.05, "La": 0.0, "Nb": 0.0}, "lowest_empty_state_shares": {"O": 0.34, "Si": 0.01, "Hf": 0.03, "La": 0.02, "Nb": 0.6}, "threshold_shift_V": -2.539, "largest_force_left_eV_per_angstrom": 0.106, "dopants": {"La": {"effective_coordination_number": 5.65, "oxygen_bond_angstrom": 2.434, "share_of_its_oxygens_on_Si": 0.24, "share_of_its_oxygens_on_Hf": 0.76}, "Nb": {"effective_coordination_number": 4.25, "oxygen_bond_angstrom": 1.896, "share_of_its_oxygens_on_Si": 0.28, "share_of_its_oxygens_on_Hf": 0.56}}, "Si_O_Si_bridges": 42, "oxygens_on_one_Si": 11, "O_O_bonds": 0}, "structure_from_the_learned_potentials": {"cell_angstrom": [10.5, 10.5, 30.0], "elements": "O O O O O O O O O O Si O O Si O Si O Si Si Si O O Si O Si Si O O O O O O O O O Si Si Si Si O O O O Si Si Si Si O O O O O O Si O Si Si Si O Si Si O O O Si O O O O O O O Hf O O Hf O O O Hf Hf O Hf O Hf Hf Hf Hf O Hf O O Hf O O O Hf Hf Hf O O O O O O O O O O O O Hf Hf O Hf Hf O O O Hf O O Hf O O O O O Hf O O O O O O Hf O O Hf O O O O Hf La O O Nb O O O La O O O O Nb Nb O O O La O Nb La O O O", "tags": "000000101001100110010111001110000001011111110011010100101011101010111111111211222211112211212122112222211112221211221211111121212122122122112222111111111111111111111111", "positions_angstrom": [[5.554, 1.892, 6.431], [6.562, 4.452, 5.923], [10.26, 9.547, 7.869], [0.335, 1.472, 8.987], [4.855, 10.169, 7.796], [3.696, 0.195, 5.455], [6.533, 2.458, 11.82], [0.95, 10.071, 5.542], [3.255, 9.034, 19.487], [6.982, 8.707, 7.897], [5.445, 3.518, 6.726], [3.427, 8.142, 14.201], [4.008, 2.38, 12.272], [2.313, 3.588, 6.359], [0.058, 5.784, 8.134], [4.558, 6.611, 10.038], [2.3, 5.826, 12.661], [0.138, 5.9, 6.52], [1.889, 1.726, 8.591], [3.695, 8.459, 12.628], [4.656, 7.613, 8.701], [0.695, 5.8, 10.635], [6.081, 2.211, 15.936], [7.926, 3.813, 9.977], [2.177, 0.62, 5.915], [10.296, 10.442, 9.197], [5.557, 6.772, 14.215], [1.712, 1.165, 12.102], [6.609, 1.664, 18.791], [8.821, 9.131, 5.838], [3.919, 3.954, 6.268], [5.776, 3.847, 8.315], [0.394, 7.495, 6.17], [2.238, 0.575, 7.524], [6.264, 9.827, 5.655], [6.335, 9.202, 11.729], [7.304, 8.705, 6.283], [2.713, 2.222, 11.354], [10.132, 6.314, 9.576], [0.605, 6.353, 14.816], [8.919, 10.458, 10.016], [5.954, 5.713, 10.112], [4.215, 7.446, 11.431], [2.118, 5.235, 11.155], [7.601, 5.665, 6.366], [6.919, 4.729, 9.119], [8.862, 0.33, 11.602], [5.009, 9.467, 12.691], [7.612, 5.646, 7.988], [3.266, 5.614, 10.057], [9.173, 5.46, 5.919], [10.177, 10.166, 12.36], [2.057, 3.175, 7.907], [10.387, 9.056, 6.326], [0.98, 9.814, 10.144], [5.102, 0.3, 6.312], [5.405, 2.914, 12.903], [5.566, 8.991, 8.661], [8.24, 4.452, 12.431], [1.182, 10.17, 11.699], [7.949, 3.16, 11.491], [7.103, 7.134, 5.828], [8.115, 6.162, 14.166], [1.957, 2.213, 5.493], [1.715, 5.356, 14.136], [1.336, 4.87, 6.009], [5.882, 9.438, 10.188], [5.504, 4.527, 12.902], [1.967, 3.637, 11.221], [8.953, 7.167, 9.992], [2.908, 1.635, 9.859], [7.489, 10.248, 12.184], [4.892, 8.058, 18.674], [8.412, 9.823, 17.964], [8.412, 6.978, 20.938], [1.398, 7.22, 23.012], [5.808, 4.29, 19.299], [1.185, 1.808, 20.839], [8.398, 5.855, 24.488], [10.148, 4.555, 24.117], [4.9, 1.971, 23.016], [4.9, 5.852, 24.485], [6.728, 5.663, 20.409], [8.388, 1.817, 20.89], [1.441, 2.872, 19.074], [5.109, 8.438, 15.42], [6.646, 9.804, 24.114], [6.651, 4.559, 24.115], [1.469, 6.989, 20.578], [6.791, 0.563, 20.471], [6.646, 8.332, 22.723], [1.706, 2.329, 16.938], [1.397, 1.97, 23.017], [3.047, 1.463, 18.933], [1.397, 8.66, 24.538], [8.396, 0.602, 24.492], [8.191, 8.386, 19.41], [10.074, 0.683, 20.417], [10.146, 9.806, 24.116], [3.149, 3.081, 22.731], [10.148, 3.082, 22.729], [8.395, 8.661, 24.535], [4.901, 3.412, 24.542], [8.446, 9.812, 20.737], [1.325, 4.426, 20.565], [6.193, 9.332, 19.589], [2.376, 0.335, 15.141], [4.894, 0.602, 24.487], [10.148, 8.331, 22.725], [3.148, 8.333, 22.725], [3.428, 6.59, 18.646], [8.397, 7.22, 23.01], [4.799, 2.505, 19.12], [4.42, 9.489, 17.023], [4.897, 7.22, 23.011], [3.149, 4.555, 24.118], [9.766, 7.132, 18.794], [1.399, 5.851, 24.486], [3.279, 4.018, 18.974], [3.015, 0.668, 17.054], [9.404, 8.098, 16.188], [5.093, 1.752, 20.9], [10.172, 5.626, 20.266], [6.769, 6.972, 18.883], [8.399, 3.412, 24.542], [10.144, 1.875, 18.75], [10.145, 5.803, 22.53], [0.37, 9.418, 19.802], [8.398, 1.969, 23.017], [4.876, 6.704, 20.807], [1.397, 3.409, 24.545], [3.14, 0.554, 22.531], [0.648, 4.122, 13.752], [3.148, 5.804, 22.531], [10.144, 0.553, 22.532], [3.03, 5.621, 20.357], [4.897, 8.66, 24.538], [6.645, 0.554, 22.531], [10.244, 6.333, 16.999], [2.84, 4.84, 15.126], [1.395, 0.601, 24.49], [6.65, 5.804, 22.528], [6.651, 3.082, 22.728], [3.146, 9.807, 24.116], [1.133, 8.805, 15.324], [7.294, 1.144, 16.149], [9.91, 0.069, 15.31], [6.687, 6.095, 13.019], [9.215, 4.774, 16.151], [1.593, 9.767, 17.482], [8.461, 4.576, 20.049], [4.311, 4.989, 16.871], [2.229, 9.084, 12.249], [6.879, 7.693, 11.983], [5.229, 7.096, 16.821], [6.457, 3.704, 16.451], [9.287, 4.548, 14.281], [8.379, 9.862, 16.127], [9.021, 1.952, 11.666], [1.466, 7.286, 17.214], [4.699, 1.958, 16.857], [0.798, 1.943, 14.909], [0.134, 4.736, 18.363], [1.646, 8.424, 18.913], [8.3, 3.207, 18.14], [6.929, 9.127, 15.166], [5.594, 2.25, 14.357], [8.965, 2.818, 14.458]]}, "structure_after_r2SCAN": {"cell_angstrom": [10.5, 10.5, 30.0], "elements": "O O O O O O O O O O Si O O Si O Si O Si Si Si O O Si O Si Si O O O O O O O O O Si Si Si Si O O O O Si Si Si Si O O O O O O Si O Si Si Si O Si Si O O O Si O O O O O O O Hf O O Hf O O O Hf Hf O Hf O Hf Hf Hf Hf O Hf O O Hf O O O Hf Hf Hf O O O O O O O O O O O O Hf Hf O Hf Hf O O O Hf O O Hf O O O O O Hf O O O O O O Hf O O Hf O O O O Hf La O O Nb O O O La O O O O Nb Nb O O O La O Nb La O O O", "tags": "000000101001100110010111001110000001011111110011010100101011101010111111111211222211112211212122112222211112221211221211111121212122122122112222111111111111111111111111", "positions_angstrom": [[5.554, 1.892, 6.431], [6.562, 4.452, 5.923], [10.26, 9.547, 7.869], [0.335, 1.472, 8.987], [4.855, 10.169, 7.796], [3.696, 0.195, 5.455], [6.569, 2.456, 11.712], [0.95, 10.071, 5.542], [3.389, 8.992, 19.4], [6.982, 8.707, 7.897], [5.445, 3.518, 6.726], [3.486, 8.101, 14.156], [4.039, 2.414, 12.207], [2.313, 3.588, 6.359], [0.058, 5.784, 8.134], [4.574, 6.607, 10.028], [2.398, 5.786, 12.594], [0.138, 5.9, 6.52], [1.889, 1.726, 8.591], [3.737, 8.458, 12.602], [4.656, 7.613, 8.701], [0.736, 5.847, 10.619], [6.217, 2.176, 15.816], [7.962, 3.806, 9.909], [2.177, 0.62, 5.915], [10.296, 10.442, 9.197], [5.613, 6.75, 14.133], [1.751, 1.166, 12.06], [6.733, 1.589, 18.664], [8.821, 9.131, 5.838], [3.919, 3.954, 6.268], [5.776, 3.847, 8.315], [0.394, 7.495, 6.17], [2.238, 0.575, 7.524], [6.264, 9.827, 5.655], [6.378, 9.196, 11.707], [7.304, 8.705, 6.283], [2.743, 2.227, 11.309], [10.176, 6.371, 9.57], [0.698, 6.315, 14.711], [8.918, 10.438, 9.997], [5.975, 5.715, 10.1], [4.24, 7.45, 11.398], [2.152, 5.222, 11.1], [7.601, 5.665, 6.366], [6.919, 4.729, 9.119], [8.89, 0.325, 11.583], [5.05, 9.46, 12.658], [7.612, 5.646, 7.988], [3.294, 5.607, 10.0], [9.173, 5.46, 5.919], [10.213, 10.16, 12.319], [2.057, 3.175, 7.907], [10.387, 9.056, 6.326], [1.005, 9.815, 10.114], [5.102, 0.3, 6.312], [5.463, 2.912, 12.819], [5.566, 8.991, 8.661], [8.318, 4.45, 12.337], [1.218, 10.17, 11.671], [7.997, 3.152, 11.427], [7.103, 7.134, 5.828], [8.182, 6.123, 14.119], [1.957, 2.213, 5.493], [1.813, 5.31, 14.069], [1.336, 4.87, 6.009], [5.9, 9.462, 10.17], [5.577, 4.52, 12.828], [1.97, 3.624, 11.11], [9.033, 7.295, 9.931], [2.94, 1.615, 9.821], [7.517, 10.254, 12.171], [5.037, 8.022, 18.592], [8.532, 9.782, 17.84], [8.547, 6.948, 20.819], [1.544, 7.18, 22.894], [5.995, 4.24, 19.148], [1.33, 1.771, 20.714], [8.544, 5.815, 24.37], [10.295, 4.516, 23.998], [5.047, 1.931, 22.897], [5.047, 5.812, 24.366], [6.869, 5.628, 20.294], [8.528, 1.785, 20.745], [1.583, 2.846, 18.98], [5.214, 8.42, 15.351], [6.793, 9.764, 23.996], [6.797, 4.519, 23.997], [1.602, 6.96, 20.456], [6.932, 0.524, 20.366], [6.793, 8.292, 22.604], [1.858, 2.32, 16.838], [1.544, 1.93, 22.898], [3.195, 1.433, 18.818], [1.543, 8.62, 24.419], [8.542, 0.562, 24.373], [8.325, 8.356, 19.306], [10.219, 0.645, 20.303], [10.292, 9.766, 23.997], [3.295, 3.041, 22.612], [10.295, 3.042, 22.61], [8.541, 8.621, 24.416], [5.048, 3.372, 24.423], [8.589, 9.784, 20.616], [1.466, 4.402, 20.464], [6.336, 9.289, 19.495], [2.516, 0.32, 15.031], [5.041, 0.562, 24.368], [10.295, 8.291, 22.607], [3.294, 8.293, 22.606], [3.554, 6.565, 18.538], [8.544, 7.18, 22.891], [4.945, 2.459, 19.015], [4.564, 9.48, 16.94], [5.044, 7.18, 22.892], [3.296, 4.516, 23.999], [9.886, 7.095, 18.681], [1.545, 5.811, 24.367], [3.44, 3.989, 18.886], [3.16, 0.646, 16.944], [9.51, 8.058, 16.076], [5.241, 1.728, 20.785], [10.312, 5.602, 20.169], [6.914, 6.932, 18.77], [8.545, 3.373, 24.423], [10.294, 1.832, 18.629], [10.292, 5.763, 22.411], [0.5, 9.38, 19.66], [8.545, 1.929, 22.898], [5.019, 6.661, 20.678], [1.544, 3.369, 24.426], [3.287, 0.514, 22.412], [0.763, 4.075, 13.667], [3.294, 5.765, 22.412], [10.29, 0.513, 22.413], [3.16, 5.594, 20.254], [5.044, 8.62, 24.42], [6.792, 0.514, 22.412], [10.357, 6.297, 16.908], [2.945, 4.821, 15.058], [1.541, 0.561, 24.371], [6.796, 5.764, 22.409], [6.797, 3.042, 22.609], [3.293, 9.767, 23.997], [1.235, 8.78, 15.246], [7.41, 1.089, 15.991], [10.022, 0.039, 15.201], [6.764, 6.081, 12.965], [9.351, 4.708, 16.063], [1.759, 9.73, 17.363], [8.607, 4.554, 19.963], [4.474, 4.943, 16.788], [2.273, 9.089, 12.216], [6.931, 7.693, 11.916], [5.367, 7.075, 16.728], [6.616, 3.667, 16.307], [9.386, 4.521, 14.199], [8.49, 9.815, 16.012], [9.064, 1.943, 11.596], [1.577, 7.245, 17.108], [4.843, 1.933, 16.738], [0.916, 1.921, 14.855], [0.273, 4.707, 18.268], [1.79, 8.378, 18.806], [8.414, 3.168, 18.101], [7.041, 9.054, 15.062], [5.686, 2.216, 14.246], [9.042, 2.801, 14.319]]}, "run_times": ["melt and quench of 2 cells with the learned potential PET-MAD, 64 runs (168 atoms): 2,417 to 5,120 s each on 4 vCPUs (AMD EPYC, Intel Xeon).", "r²SCAN relaxation, 127 runs (168 atoms): 125 to 1,059 s each on 16 vCPUs (AMD EPYC, Intel Xeon).", "HSE06 single point, 4 runs (168 atoms): 414 to 1,059 s each on 16 vCPUs (AMD EPYC, Intel Xeon)."]}